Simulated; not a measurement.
{"formula": "Ba2CaIn2O6", "space_group": "I4/mmm", "property": "Seebeck coefficient against doping and temperature", "of": {"carriers": "electrons"}, "method": {"name": "Boltzmann equation at a constant relaxation time, on HSE06's bands with spin–orbit coupling, as our own script fitted them to its levels and r²SCAN's", "program": "The DFT code and BoltzTraP2 26.3.1", "known_error": "In our only tests with gaps over 1 eV in r²SCAN, on three oxides and TiCoSb, whose gaps reach 2.2 eV, it fell short of all 14 measured coefficients, typically by a third. Our checks add no k-points between the lines that a note describes, so a value can occasionally be off by several times what they show, above all where many bands cross near an edge, as in a supercell."}, "notes": ["Each mass is that of one parabolic band with as many electrons and the same conductivity or Seebeck coefficient.", "The values without an axis are for grains of all orientations side by side.", "While one sign of carrier conducts, the coefficient depends on how the relaxation time changes with energy, and not on its length. The second set of values has scattering in proportion to the density of states, which in doped crystals missed measurements by more, nearly always falling short, and sometimes had the wrong sign.", "The highest power factor is sought among the dopings of 10¹⁷ to 10²¹ per cm³ that give the coefficient the carriers' own sign, and leave the Fermi level within 0.5 eV of the gap.", "Doping only moves the Fermi level in the static crystal's bands, which is crude at 10²¹ per cm³. Phonon drag and polarons are left out, and whether the crystal can be so doped or so heated isn't calculated.", "The remaining notes are on the crystal's structure and ground state.", "The gap of an oxide of Zn, Cd, In or tetravalent Sn in r²SCAN is often half the real one."], "caution": "Some of these results are doubtful; see the notes after them.", "structure": {"cell": {"a": 4.124, "c": 20.668}, "sites": [["Ba", "4e", 0, 0, 0.1803], ["Ca", "2a", 0, 0, 0], ["In", "4e", 0, 0, 0.4074], ["O", "4e", 0, 0, 0.3054], ["O", "8g", 0, 0.5, 0.0725]], "relaxed_in": "r²SCAN", "starting_structure": "a calculated one from the Open Quantum Materials Database"}, "values": {"net_doping_per_cm3": [1e+18, 1e+19, 1e+20, 1e+21], "seebeck_coefficient_microvolt_per_K": {"300 K": [-367, -181, -58, null], "600 K": [-462, -269, -108, null], "900 K": [-519, -323, -145, null]}, "seebeck_coefficient_with_scattering_by_density_of_states_microvolt_per_K": {"300 K": [-317, -136, -24, null], "600 K": [-405, -213, -67, null], "900 K": [-461, -267, -105, null]}, "seebeck_coefficient_by_axis_microvolt_per_K": {"a": {"300 K": [-369, -183, -62, null], "600 K": [-467, -274, -113, null], "900 K": [-525, -329, -151, null]}, "c": {"300 K": [-356, -168, -26, null], "600 K": [-431, -235, -54, null], "900 K": [-468, -270, -78, null]}}, "conductivity_over_relaxation_time_1e18_per_ohm_m_s": {"300 K": [0.08, 0.79, 7.0, null], "600 K": [0.076, 0.75, 6.8, null], "900 K": [0.071, 0.7, 6.6, null]}, "conductivity_over_relaxation_time_by_axis_1e18_per_ohm_m_s": {"a": {"300 K": [0.1, 1.0, 9.4, null], "600 K": [0.098, 0.97, 9.3, null], "900 K": [0.095, 0.94, 9.1, null]}, "c": {"300 K": [0.038, 0.36, 2.3, null], "600 K": [0.031, 0.29, 1.9, null], "900 K": [0.024, 0.23, 1.6, null]}}, "fermi_level_above_the_conduction_band_bottom_eV": {"300 K": [-0.04, 0.03, 0.19, null], "600 K": [-0.15, -0.02, 0.17, null], "900 K": [-0.27, -0.09, 0.15, null]}, "conductivity_mass_in_electron_masses": {"300 K": [0.35, 0.36, 0.4, null], "600 K": [0.37, 0.38, 0.41, null], "900 K": [0.4, 0.4, 0.43, null]}, "seebeck_mass_in_electron_masses": {"300 K": [0.37, 0.38, 0.43, null], "600 K": [0.39, 0.4, 0.42, null], "900 K": [0.41, 0.41, 0.42, null]}, "highest_power_factor_over_relaxation_time_1e10_W_per_m_K2_s": {"300 K": 2.8, "600 K": 8.1, "900 K": 14}, "doping_at_that_power_factor_per_cm3": {"300 K": 2e+19, "600 K": 7e+19, "900 K": 1e+20}, "seebeck_coefficient_at_that_power_factor_microvolt_per_K": {"300 K": -124, "600 K": -130, "900 K": -145}, "gap_of_these_bands_eV": 2.28}, "ground_state": {"method": "r²SCAN", "program": "dft", "energy_above_hull_meV_per_atom": 35, "magnetic_order": "none"}, "notes_on_the_results": {"notes": ["The bands are r²SCAN's, corrected by a fit to HSE06's own levels at 44 k-points. Near the edges the fit misses a point that is left out of it by about 2 meV, on average.", "The bands have a gap of 2.28 eV, against a gap of 1.52 eV in r²SCAN with spin–orbit coupling.", "Within 0.3 eV of their bottom, the conduction bands have minima at Γ (one valley).", "The sums count the calculated bands' states within 1.2 eV of the band edges, with BoltzTraP2's limit on the Fermi function's argument (fd._FD_XMAX) set to 60. For the second set, our script finds the mean squared velocity at each energy in bins of 0.005 meV, on up to eight randomly shifted k-meshes.", "BoltzTraP2 interpolated the bands from 234 k-points that symmetry leaves distinct, and misses further points near the edges by about 1 meV. The crystal's lattice planes lie up to 10.3 Å apart, so each k-point near a band edge was put on a line of 12 across the zone, at right angles to those planes. As a check, the sums were repeated with lines of half as many, and with a Fourier series that is smoother from one line to the next, each time with other random shifts. That changes the given tables of Seebeck coefficients and conductivities by 1% or less, with a coefficient's size taken as at least 86 μV/K and at most 500.", "A null Seebeck coefficient at one doping is where the Fermi level would lie over 0.5 eV beyond the gap, which wasn't calculated."]}, "run_times": {"this_property": ["r²SCAN+SOC single point with band energies, 3 runs (11 atoms, 64 k-points): from 12 s (bands at 30 k-points) to 27 s (bands at 93 k-points) on 16 vCPUs (Intel Xeon), summing to 60 s.", "r²SCAN+SOC single point with band energies, 2 runs (11 atoms, 64 k-points): 23 s (bands at 6 k-points) and 26 s (bands at 4 k-points) on 4 vCPUs (Intel Xeon).", "Gaussian-process model of a hybrid's correction to the bands, 3 runs: 1 to 2 s each on 4 vCPUs (AMD EPYC), summing to 4 s.", "HSE06+SOC single point with band energies, 2 runs (11 atoms, 25 k-points, light settings): 73 s (bands at 17 k-points) and 90 s (bands at 21 k-points) on 16 vCPUs (Intel Xeon).", "r²SCAN+SOC single point with band energies (11 atoms, 64 k-points, bands at 114 k-points): 14 s on 16 vCPUs (Intel Xeon).", "BoltzTraP2, band interpolation and Boltzmann transport, 3 runs (11 atoms, 7 bands): from 17 s to 20 s (both of those: 234 irreducible k-points) on 4 vCPUs (Intel Xeon), summing to 55 s.", "BoltzTraP2, band interpolation and search for valleys (11 atoms, 7 bands, 126 irreducible k-points): 5 s on 4 vCPUs (Intel Xeon).", "Together these used 71 vCPU-minutes."]}}